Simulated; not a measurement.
{"material": "amorphous SiO₂/largely crystalline HfO₂ with an oxide layer of 50% Ce and 50% Cs, at 3.6×10¹⁴ cations/cm²", "family": "thinner and thicker dipole layers between amorphous silica and largely crystalline hafnia", "design": {"dopant": "Ce", "codopant": "Cs", "share": 50, "cations": 4}, "added_cations_1e14_per_cm2": {"Ce": 1.81, "Cs": 1.81}, "method": "Learned potentials made this structure. NEP89 quenched the two films, and PET-MAD relaxed them, and then, with every mass set to 25 u, melted the middle of the stack at 5000 K, held it at 3200 K for 4.5 ps, cooled it to 1400 K in 9 ps and then to 100 K, and relaxed it. r²SCAN at 500 eV (PAW, Γ point, dipole correction) then relaxed it for up to 12 steps, towards 0.12 eV/Å. Atoms tagged 0 stayed where the potentials put them, and those tagged 2 moved as one body. The undoped stacks' and crystalline oxides' values were calculated beforehand in the DFT code, with the same PAW files. A threshold shift is the vacuum step of a blank, which is the same stack with a layer of HfO₂, less this stack's. The blank's layer has as many cations as this one. What HSE06 adds to the blank is taken from a blank with eight. No cell was tested for whether bonds still join the silica to the hafnia.", "check_against_measurements": "At this dose the method failed its check. With La, Al and Y, mean shifts from the blank were 0.165 V off, where predicting no shift gives 0.166, though the three came out in the measured order. From the stack with no layer, which wasn't the check's zero, they were 0.05 V off. The measured values were interpolated or scaled from other doses, and the other elements and quantities are unchecked at this one. No measured shift was compared for Ce. No measured shift was compared for Cs.", "limits": "There is no silicon channel, gate metal or fixed charge, and the layer was put at the interface by hand. The potentials have no explicit long-range electrostatics. PET-MAD's energies favour large dipoles more than r²SCAN's do, so it probably exaggerates differences between layers. The slab's free faces can set its gap. The melt's height is fixed by an assumed volume for each oxide, which the added thickness mostly repeats.", "note": "This is one small glass. Its step scatters from glass to glass by 0.6 to 1.2 V, depending on the layer, so only the mean of many is a prediction. A state's shares are as the DFT code divides it among the atoms, and another division would give other shares.", "zero_of_the_shifts": "The blank only adds HfO₂ to HfO₂, which should shift nothing, yet its vacuum step lies 0.21 ± 0.05 V from that of the stack with no layer, for an unknown cause. So the zero of these shifts is unsure by about that much, and those from the blank were mostly more negative than the measured ones.", "threshold_shift_of_all_cells_V": {"mean": -0.886, "standard_error": 0.075, "cells": 119, "mean_from_the_stack_with_no_layer": -0.658}, "r2SCAN": {"vacuum_step_hafnia_less_silica_eV": 1.216, "slab_gap_eV": 1.627, "highest_filled_state_shares": {"O": 0.95, "Si": 0.0, "Hf": 0.05, "Ce": 0.0, "Cs": 0.0}, "lowest_empty_state_shares": {"O": 0.04, "Si": 0.0, "Hf": 0.0, "Ce": 0.95, "Cs": 0.0}, "threshold_shift_V": -2.887, "largest_force_left_eV_per_angstrom": 1.878, "dopants": {"Ce": {"effective_coordination_number": 4.27, "oxygen_bond_angstrom": 2.183, "share_of_its_oxygens_on_Si": 0.67, "share_of_its_oxygens_on_Hf": 0.44}, "Cs": {"effective_coordination_number": 5.28, "oxygen_bond_angstrom": 3.079, "share_of_its_oxygens_on_Si": 0.55, "share_of_its_oxygens_on_Hf": 0.64}}, "Si_O_Si_bridges": 43, "oxygens_on_one_Si": 9, "O_O_bonds": 0}, "structure_from_the_learned_potentials": {"cell_angstrom": [10.5, 10.5, 28.0], "elements": "O Si O O O O O O O O O O O Si Si Si O O Si Si O O O O Si Si O Si Si O Si O Si O O O O Si O Si Si O O O Si O O O O O Si O O O O O O O Si O Si O Si O O Si Si Si Si O O O Hf O O Hf Hf O O O O O O O O O O O O Hf O O O Hf O Hf O O O O O O Hf O Hf O O Hf Hf Hf O O Hf O O O Hf Hf O O O O Hf O Hf Hf O Hf O Hf O Hf O O Hf Hf O O O Hf O O O Hf O O Ce O Ce Cs O O Cs", "tags": "011001110001000011001101111100011001001110000010100101100001111000110011111211222221112122211112112122211122112122221122112121221122211222111212111111111", "positions_angstrom": [[9.02, 7.674, 5.903], [9.316, 7.341, 11.042], [1.61, 5.281, 10.04], [6.569, 7.898, 8.513], [5.704, 0.952, 7.554], [2.591, 1.037, 12.009], [8.25, 6.145, 11.274], [2.765, 1.737, 9.451], [7.184, 9.766, 5.965], [5.627, 4.313, 5.337], [6.888, 3.154, 7.222], [8.642, 6.18, 14.314], [9.786, 10.264, 5.862], [10.114, 6.482, 6.241], [3.222, 9.884, 6.183], [6.782, 3.162, 5.593], [2.029, 4.821, 14.677], [1.827, 9.13, 12.609], [4.653, 4.762, 6.602], [9.652, 3.538, 5.877], [5.768, 6.076, 10.249], [1.953, 9.848, 10.036], [3.261, 10.345, 7.735], [5.86, 2.803, 9.564], [6.648, 5.74, 11.606], [1.098, 6.498, 9.177], [9.814, 6.062, 16.899], [0.432, 8.683, 13.442], [9.175, 4.836, 8.499], [6.327, 1.685, 5.103], [5.993, 0.391, 6.031], [6.569, 10.124, 9.896], [2.106, 3.497, 15.589], [0.166, 2.249, 5.736], [3.303, 5.57, 6.178], [0.027, 7.357, 9.923], [5.41, 5.811, 7.568], [2.508, 6.942, 6.595], [4.274, 9.723, 11.346], [5.512, 2.931, 11.137], [7.559, 9.019, 9.196], [2.224, 7.022, 8.188], [3.272, 8.268, 6.103], [9.987, 6.098, 7.833], [8.67, 9.215, 6.393], [1.891, 0.118, 5.562], [8.411, 8.554, 10.492], [4.352, 3.371, 7.439], [5.797, 1.447, 11.728], [10.084, 5.055, 5.431], [0.534, 0.724, 6.265], [9.805, 4.363, 9.88], [1.067, 7.062, 5.884], [3.918, 3.245, 11.293], [6.441, 4.097, 11.79], [8.748, 9.251, 8.015], [8.274, 3.358, 5.022], [9.363, 3.619, 7.461], [5.638, 2.512, 8.028], [6.233, 6.654, 12.817], [5.829, 10.328, 11.378], [6.608, 9.684, 12.602], [0.516, 4.407, 10.998], [4.597, 10.316, 5.463], [0.81, 0.624, 7.895], [6.348, 6.304, 8.768], [2.649, 2.291, 10.986], [2.666, 9.986, 11.52], [2.168, 0.381, 8.784], [7.698, 5.417, 8.763], [0.825, 7.726, 14.683], [1.203, 2.967, 11.12], [0.377, 7.661, 17.646], [0.566, 2.897, 15.557], [7.163, 8.919, 19.234], [2.009, 0.814, 22.546], [1.971, 10.386, 18.851], [8.907, 1.117, 17.228], [3.758, 7.213, 22.978], [3.758, 10.02, 22.918], [7.257, 10.022, 22.926], [7.26, 1.963, 22.976], [3.759, 4.77, 22.923], [7.262, 0.941, 19.179], [7.26, 3.703, 19.35], [5.37, 6.53, 17.308], [8.998, 4.817, 20.97], [0.277, 8.922, 19.308], [9.007, 7.538, 21.162], [9.008, 0.816, 22.548], [5.507, 10.065, 20.964], [1.961, 1.353, 17.424], [3.78, 6.203, 19.235], [5.48, 10.362, 18.872], [0.304, 3.659, 19.159], [2.009, 6.065, 22.55], [3.774, 0.949, 19.077], [5.305, 9.023, 17.372], [8.997, 10.066, 20.964], [9.765, 9.709, 13.751], [7.256, 4.773, 22.932], [5.507, 4.817, 20.969], [5.51, 0.815, 22.55], [3.408, 2.557, 15.507], [5.572, 5.096, 18.809], [3.732, 8.937, 19.379], [3.758, 1.961, 22.976], [0.259, 3.401, 21.45], [0.099, 2.309, 17.544], [2.055, 5.098, 18.862], [2.006, 4.812, 20.968], [7.018, 8.339, 15.496], [3.76, 8.651, 21.447], [2.009, 2.286, 21.158], [5.509, 7.538, 21.165], [2.006, 10.061, 20.963], [3.719, 7.66, 17.821], [9.151, 5.078, 18.69], [0.256, 10.02, 22.916], [0.259, 7.213, 22.976], [2.058, 9.005, 17.363], [0.313, 6.262, 19.18], [0.259, 8.65, 21.446], [2.102, 6.508, 17.334], [7.258, 3.406, 21.453], [8.982, 10.209, 18.808], [7.26, 7.214, 22.978], [3.759, 3.402, 21.45], [2.21, 3.893, 17.222], [7.238, 2.396, 17.788], [0.26, 1.962, 22.975], [9.007, 6.067, 22.553], [5.511, 2.288, 21.164], [5.564, 1.222, 17.258], [7.029, 7.831, 17.447], [5.51, 6.066, 22.554], [9.009, 2.29, 21.162], [0.257, 4.771, 22.921], [9.023, 8.672, 17.432], [3.842, 2.41, 17.585], [3.753, 3.675, 19.271], [2.008, 7.535, 21.16], [5.588, 3.698, 17.389], [7.258, 8.655, 21.45], [0.148, 0.893, 19.064], [10.091, 7.657, 12.395], [0.019, 5.608, 14.661], [7.443, 6.176, 18.649], [7.742, 8.087, 13.684], [4.188, 10.24, 14.822], [8.881, 3.606, 17.317], [0.085, 4.957, 12.387], [8.976, 1.886, 13.546]]}, "structure_after_r2SCAN": {"cell_angstrom": [10.5, 10.5, 28.0], "elements": "O Si O O O O O O O O O O O Si Si Si O O Si Si O O O O Si Si O Si Si O Si O Si O O O O Si O Si Si O O O Si O O O O O Si O O O O O O O Si O Si O Si O O Si Si Si Si O O O Hf O O Hf Hf O O O O O O O O O O O O Hf O O O Hf O Hf O O O O O O Hf O Hf O O Hf Hf Hf O O Hf O O O Hf Hf O O O O Hf O Hf Hf O Hf O Hf O Hf O O Hf Hf O O O Hf O O O Hf O O Ce O Ce Cs O O Cs", "tags": "011001110001000011001101111100011001001110000010100101100001111000110011111211222221112122211112112122211122112122221122112121221122211222111212111111111", "positions_angstrom": [[9.02, 7.674, 5.903], [9.381, 7.215, 11.259], [1.641, 5.032, 9.748], [6.569, 7.898, 8.513], [5.704, 0.952, 7.554], [2.624, 0.934, 11.967], [8.156, 6.13, 11.504], [2.596, 1.795, 9.48], [7.184, 9.766, 5.965], [5.627, 4.313, 5.337], [6.888, 3.154, 7.222], [8.605, 6.075, 14.318], [9.786, 10.264, 5.862], [10.114, 6.482, 6.241], [3.222, 9.884, 6.183], [6.782, 3.162, 5.593], [2.237, 5.814, 14.337], [1.989, 8.92, 12.467], [4.653, 4.762, 6.602], [9.652, 3.538, 5.877], [5.76, 6.004, 10.234], [1.971, 9.799, 9.965], [3.261, 10.345, 7.735], [5.819, 2.745, 9.563], [6.558, 5.596, 11.623], [1.184, 6.505, 9.256], [10.065, 7.102, 16.638], [0.526, 9.165, 13.314], [9.175, 4.836, 8.499], [6.327, 1.685, 5.103], [5.993, 0.391, 6.031], [6.71, 10.105, 9.886], [2.475, 4.532, 15.275], [0.166, 2.249, 5.736], [3.303, 5.57, 6.178], [0.147, 7.227, 10.162], [5.41, 5.811, 7.568], [2.508, 6.942, 6.595], [4.318, 9.69, 11.121], [5.487, 2.816, 11.138], [7.634, 8.944, 9.224], [2.224, 7.022, 8.188], [3.272, 8.268, 6.103], [9.987, 6.098, 7.833], [8.67, 9.215, 6.393], [1.891, 0.118, 5.562], [8.472, 8.32, 10.438], [4.352, 3.371, 7.439], [5.798, 1.342, 11.702], [10.084, 5.055, 5.431], [0.534, 0.724, 6.265], [9.78, 4.289, 9.87], [1.067, 7.062, 5.884], [3.907, 3.156, 11.332], [6.461, 3.956, 11.745], [8.748, 9.251, 8.015], [8.274, 3.358, 5.022], [9.363, 3.619, 7.461], [5.638, 2.512, 8.028], [5.932, 6.331, 12.881], [5.864, 10.233, 11.31], [6.554, 9.491, 12.504], [0.54, 4.467, 10.946], [4.597, 10.316, 5.463], [0.81, 0.624, 7.895], [6.348, 6.304, 8.768], [2.574, 2.266, 11.059], [2.729, 9.89, 11.432], [2.168, 0.381, 8.784], [7.698, 5.417, 8.763], [0.703, 8.521, 14.767], [1.2, 3.055, 11.44], [0.776, 8.712, 17.169], [0.958, 3.85, 15.234], [7.619, 10.01, 18.964], [2.45, 1.899, 22.23], [2.422, 11.393, 18.516], [9.389, 2.169, 16.924], [4.199, 8.298, 22.661], [4.199, 11.105, 22.602], [7.698, 11.107, 22.61], [7.701, 3.048, 22.66], [4.2, 5.856, 22.607], [7.704, 2.014, 18.846], [7.709, 4.762, 19.025], [5.796, 7.547, 17.005], [9.44, 5.902, 20.654], [0.75, 9.977, 18.907], [9.448, 8.624, 20.846], [9.449, 1.902, 22.232], [5.948, 11.15, 20.648], [2.422, 2.351, 17.08], [4.189, 7.274, 18.93], [5.931, 11.42, 18.544], [0.736, 4.735, 18.903], [2.45, 7.15, 22.234], [4.225, 2.016, 18.744], [5.789, 10.055, 17.054], [9.439, 11.151, 20.648], [10.431, 10.575, 13.115], [7.698, 5.858, 22.615], [5.949, 5.902, 20.653], [5.951, 1.901, 22.234], [3.835, 3.685, 15.2], [5.972, 6.138, 18.505], [4.161, 10.011, 19.037], [4.199, 3.046, 22.66], [0.7, 4.487, 21.134], [0.6, 3.367, 17.314], [2.449, 6.19, 18.552], [2.447, 5.898, 20.652], [7.599, 8.903, 15.288], [4.202, 9.736, 21.131], [2.45, 3.371, 20.842], [5.95, 8.623, 20.848], [2.447, 11.147, 20.647], [4.154, 8.694, 17.498], [9.552, 6.118, 18.448], [0.697, 11.106, 22.6], [0.7, 8.298, 22.66], [2.522, 10.049, 16.963], [0.721, 7.334, 18.787], [0.7, 9.735, 21.13], [2.528, 7.54, 16.998], [7.7, 4.492, 21.137], [9.445, 11.278, 18.504], [7.701, 8.3, 22.662], [4.2, 4.487, 21.134], [2.49, 4.905, 16.919], [7.694, 3.455, 17.473], [0.701, 3.047, 22.659], [9.448, 7.152, 22.237], [5.952, 3.374, 20.848], [6.004, 2.275, 16.921], [7.495, 8.845, 17.245], [5.951, 7.151, 22.238], [9.45, 3.375, 20.846], [0.698, 5.856, 22.605], [9.429, 9.763, 17.128], [4.293, 3.472, 17.281], [4.181, 4.75, 18.922], [2.45, 8.621, 20.844], [6.033, 4.748, 17.078], [7.699, 9.74, 21.134], [0.623, 1.968, 18.789], [9.865, 8.004, 12.638], [0.119, 6.199, 14.632], [7.842, 7.228, 18.439], [7.392, 7.734, 13.652], [4.17, 11.292, 14.67], [9.375, 4.654, 17.028], [0.14, 5.561, 12.077], [8.981, 2.266, 13.923]]}, "run_times": ["melt and quench of 2 cells with the learned potential PET-MAD, 64 runs (153 atoms): 3,071 to 5,132 s each on 4 vCPUs (AMD EPYC, Intel Xeon).", "r²SCAN relaxation, 125 runs (153 atoms): 310 to 4,930 s each on 16 vCPUs (AMD EPYC, Intel Xeon).", "HSE06 single point, 4 runs (153 atoms): 398 to 984 s each on 16 vCPUs (AMD EPYC, Intel Xeon).", "r²SCAN relaxation, with no result as it passed its time limit: 21,604 s on 16 vCPUs (AMD EPYC)."]}